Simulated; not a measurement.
{"formula": "Ag3BiO3", "space_group": "I4_1", "property": "point defect", "of": {"defect": "Sr on Ag's site", "site": ["Ag", "8b", 0.0263, 0.5886, 0.1168]}, "method": {"name": "HSE06 supercell at one k-point, with the atoms held where r²SCAN left them after a search in PBEsol, and corrected for its size", "program": "VASP 6.6.1, with our DFT code for the band gap and the permittivities, and pydefect 0.10.1 for the correction"}, "notes": ["This Sr has its usual valence at a charge of +1, so at −1 the last electrons may be trapped on the host's atoms beside it. Only the nearest neighbours are listed, so longer bonds may be left out.", "In such a compound of Bi, HSE06's gap may be too wide as well as too narrow, and the levels' depths err with it.", "The remaining notes are on the crystal's structure and ground state.", "r²SCAN puts Cu's and Ag's filled d levels too high, so such a compound's gap is typically 0.8 to 1.5 eV too narrow, and can close."], "caution": "Some of these results are doubtful; see the notes after them.", "values": {"host_band_gap_eV": 2.62, "stable_charges": null, "transition_levels": [{"charges": "+1/-1", "above_valence_band_eV": null, "below_conduction_band_eV": null}]}, "structure": {"cell": {"a": 14.276, "c": 8.783}, "sites": [["Ag", "8b", 0.0001, 0.2295, 0], ["Ag", "8b", 0.0263, 0.5886, 0.1168], ["Ag", "8b", 0.054, 0.4095, 0.7849], ["Ag", "8b", 0.0595, 0.9169, 0.2253], ["Ag", "8b", 0.1449, 0.1965, 0.7666], ["Ag", "8b", 0.1492, 0.7158, 0.2464], ["Bi", "8b", 0.0986, 0.7783, 0.6299], ["Bi", "8b", 0.0994, 0.2716, 0.3777], ["O", "8b", 0.0376, 0.9075, 0.6637], ["O", "8b", 0.0354, 0.3994, 0.3377], ["O", "8b", 0.0443, 0.2822, 0.6525], ["O", "8b", 0.0429, 0.7945, 0.3617], ["O", "8b", 0.1254, 0.245, 0.1317], ["O", "8b", 0.1277, 0.7558, 0.8762]], "relaxed_in": "r²SCAN", "starting_structure": "a measured one from the Crystallography Open Database"}, "ground_state": {"method": "r²SCAN", "program": "our DFT code", "energy_above_hull_meV_per_atom": 3, "magnetic_order": "none"}, "notes_on_the_results": {"notes": ["Charges from +1 to −1 were calculated, in a supercell of 112 atoms whose images lie 11.0 Å apart. There, at one mean-value k-point, away from Γ, VASP relaxed 14 defect structures with PBEsol, and then, with r²SCAN, the best at each charge that the defect held. A relaxation stops, often at its first step in the second functional, once it is predicted to gain under 4 meV more in the first or 8 meV in the second, and that gain is counted. One that runs out of steps may have up to 50 meV left. The size correction (after Kumagai and Oba) uses a static permittivity of 15.0 to 17.0 by axis. Of three sites it is on the one that is lowest at a charge of +1, by 0.24 and 0.66 eV in PBEsol. Its other charges were started only there, and on another site its levels may differ. Of the six sites that Ag has, only three were calculated.", "VASP then ran HSE06 on two of the defect's structures and on the perfect cell, with the atoms held. Those are the states that were stable in r²SCAN or might become so, and the hybrid hasn't tested any other charge. The valence-band top is the perfect cell's highest level, moved by r²SCAN's step from its k-point to the true top, and the gap of 2.6 eV is HSE06's by our DFT code. These values leave out spin–orbit coupling, which narrows the ground state's gap by 0.08 eV.", "As the Fermi level rises through the gap, the defect's charge seems to go from +1 to −1. (+1/−1) isn't settled: at a charge of 0, the search for a trapped electron found only one that has at most a quarter of its orbital on any one atom, and whose depth this method can't give. Whatever that state's energy, the charges +1 and −1 cross 2.09 eV above the valence-band top and 0.53 eV below the conduction-band bottom, so the donor level is at least that deep. The charge of −1 may not be stable at all, since the state at a charge of 0 may lie lower.", "Counting from the valence-band top, the study from r²SCAN's energies, in the same gap, has (+1/−1) unsettled at 2.06 eV.", "At a charge of +1, it has 5 O at 2.41 to 2.66 Å, where Ag had 2 O at 2.14 Å, and lies 0.7 Å off the site, and 2 Ag atoms have moved 1.1 to 1.3 Å away from the defect's site. At a charge of −1, it has 6 O at 2.46 to 2.70 Å, where Ag had 2 O at 2.14 Å, and lies 0.7 Å off the site, and 2 Ag atoms have moved 1.3 to 1.5 Å away from the defect's site."], "on_the_method": {"known_error": "Twenty donors' levels were 0.13 eV from measured ones on average, but the eight deeper than 0.1 eV were 0.3 off and the worst 1.2."}}, "run_times": {"this_property": ["Our DFT code, HSE06 single point with band energies (56 atoms, 2×2×2 k-mesh, bands at 2 k-points): 8.8 min on 32 vCPUs (Intel Xeon).", "Our DFT code, r²SCAN single point with band energies (56 atoms, 24 k-points, bands at 4 k-points): 39 s on 16 vCPUs (Intel Xeon).", "Our DFT code, r²SCAN DFPT Γ-point phonons, permittivity and Born charges with their ground state (56 atoms, 3×3×3 k-mesh, further k-points of its own for the field's response): 21 min on 16 vCPUs (Intel Xeon).", "pydefect, finite-size charge corrections, 19 runs: 2 to 6 s each on 4 vCPUs (AMD EPYC), summing to 47 s.", "Its runs, timed or not, include those on the perfect crystal, and the semilocal search for the defect's structures."]}}